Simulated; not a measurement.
{"formula": "Li4RhIrO6", "space_group": "C2", "property": "band gap", "method": {"name": "HSE06, without phonons or spin–orbit coupling", "program": "The DFT code (and the DFT code for the ground state's spin–orbit coupling)", "known_error": "In our one test on a magnet of a 4d or 5d metal HSE06's gap was about 2 eV wider than the measured one, and in 44 magnetic insulators of 3d metals it missed by 0.7 eV on average."}, "notes": ["Whether the gap is direct is judged in the zone of the magnetic cell, which is twice as large as the crystal's primitive cell and folds its bands.", "HSE06 with spin–orbit coupling isn't set up here for magnets.", "Spin–orbit coupling, which is left out, may change this gap.", "An atomic sphere holds only a third to three quarters of a 4d or 5d ion's spin.", "The remaining notes are on the crystal's structure and ground state.", "The ground state's two gaps alone don't show whether spin–orbit coupling has inverted the bands.", "The magnetic orders were compared without spin–orbit coupling, which is strong on Ir, and can change which is lowest.", "r²SCAN can choose the wrong magnetic order, or give one to a crystal that really has none."], "caution": "Some of these results are doubtful; see the notes after them.", "values": {"band_gap_eV": 1.12, "gap_type": "indirect", "least_direct_gap_eV": 1.23, "band_gap_with_spin_orbit_eV": null, "sizes_of_the_largest_moments_within_atomic_spheres_μB": {"Ir": 0.89, "Rh": 0.14, "O": 0.11}}, "structure": {"cell": {"a": 5.144, "b": 8.698, "c": 5.118, "beta": 110.02}, "sites": [["Li", "2a", 0, 0, 0], ["Li", "2a", 0, 0.3211, 0], ["Li", "2a", 0, 0.6632, 0], ["Li", "2b", 0, 0.1611, 0.5], ["Rh", "2b", 0, 0.8245, 0.5], ["Ir", "2b", 0, 0.4984, 0.5], ["O", "4c", 0.2406, 0.658, 0.7468], ["O", "4c", 0.2477, 0.4904, 0.27], ["O", "4c", 0.2462, 0.3373, 0.7308]], "relaxed_in": "r²SCAN", "starting_structure": "a calculated one from the Open Quantum Materials Database"}, "ground_state": {"method": "r²SCAN", "program": "The DFT code, and the DFT code for spin–orbit coupling, in r²SCAN's locally collinear form", "energy_above_hull_meV_per_atom": 1, "band_gap_eV": 0.06, "band_gap_with_spin_orbit_eV": 0.16, "magnetic_order": "antiferromagnetic", "kind_of_order_is_decided_in_this_method": false}, "notes_on_the_results": {"notes": ["HSE06 can hold up moments and open a false gap in a compound of a 4d or 5d metal that is really a metal, as many ruthenates and molybdates are.", "The remaining notes are on the crystal's structure and ground state.", "The magnetic order is undecided, since the lowest states are too close to rank with confidence.", "The two runs' gaps are 0.16 eV with the coupling and 0.07 eV without it. The gap with the coupling is given as it stands, so its difference from the ground state's own gap includes the change of PAW data. The spins' common axis was held where it started, and another may be lower in energy.", "With spin–orbit coupling, Ir's spin density can point many ways within each atom, and r²SCAN has no unique form for that. The run with it takes the locally collinear form, which follows the spin's direction at each point. The gap and Ir's spin can depend strongly on that choice, and on the code. The projected form, which is the DFT code's default and takes only the spin along one axis, tends to give narrower gaps, and the multicollinear form wider ones. None is known to be the most accurate."]}, "run_times": {"this_property": ["HSE06 single point with band energies, 2 runs (24 atoms, 32 k-points, bands at 5 k-points, spin-polarised): 34 to 36 s each on 16 vCPUs (AMD EPYC)."]}}